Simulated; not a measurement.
{"formula": "Mo4ZnGaC2", "space_group": "P-6m2", "property": "Bader charges", "method": {"name": "r²SCAN, with Bader's analysis of the density", "program": "our DFT code", "known_error": "In our tests on over 100 crystals, our DFT code's and VASP's mean charges of an element differed by 0.01 e in the median, and by about 0.3 e at most, in perchlorates, where our DFT code's match a calculation with all the electrons."}, "notes": ["A Bader charge is not an oxidation state: in a salt it's usually smaller, and in an alloy it also counts how the atoms share the space.", "Our own script averages the atoms' charges, and gives any maximum of the density on a bond between two like atoms of a non-metal or metalloid to those atoms.", "Electrons between the atoms, as in an electride, count as an atom's unless the density has a maximum there."], "structure": {"cell": {"a": 3.041, "c": 13.181}, "sites": [["Mo", "2g", 0, 0, 0.341], ["Mo", "2h", "1/3", "2/3", 0.1637], ["Zn", "1a", 0, 0, 0], ["Ga", "1d", "1/3", "2/3", 0.5], ["C", "2i", "2/3", "1/3", 0.2507]], "relaxed_in": "r²SCAN", "starting_structure": "a calculated one from the Open Quantum Materials Database"}, "values": {"mean_charges_e": {"Mo": 0.83, "Zn": -0.17, "Ga": -0.23, "C": -1.47}, "mean_basin_volumes_Å3": {"Mo": 14.0, "Zn": 15.5, "Ga": 15.9, "C": 9.1}}, "ground_state": {"method": "r²SCAN", "program": "our DFT code", "energy_above_hull_meV_per_atom": 90, "magnetic_order": "none"}, "run_times": {"this_property": ["Our DFT code, r²SCAN single point with Bader charges (8 atoms, 1,024 k-points): 35 s on 4 vCPUs (AMD EPYC)."]}}